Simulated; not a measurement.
{"formula": "K4SnSb2F14", "space_group": "P-1", "property": "relaxed structure and formation energy", "method": {"name": "r²SCAN", "program": "dft", "known_error": "On oxides and halides in our tests, it missed measured formation enthalpies by 0.07 eV per atom and volumes by 1% on average. Its competing phases and elements may have used any of our builds. Put on one zero, their energies agreed within 0.13 meV per atom in nine of ten, but about one magnetic run in fifty ended in another state."}, "notes": ["A learned potential took the relaxation's first steps, and DFT finished it. No distortion of lower symmetry was looked for, except any that an order of spins or orbitals brings, so the crystal may be unstable against one.", "The values with spin–orbit coupling rest on a further run, with no atom moved. All the others leave it out.", "The hull is built from a list of measured and predicted phases of these elements, in the same method. Most of those were relaxed by a learned potential and then loosely by DFT, which in a few left the potential's cell as it was.", "A label such as K1 counts that element's sites, in the structure's order.", "Our list of phases has no other structure of this formula, so none was compared.", "The gap of a halide in r²SCAN is typically 25 to 35% too narrow, by our tests."], "values": {"formation_energy_eV_per_atom": -2.855, "energy_above_hull_meV_per_atom": 0, "cohesive_energy_eV_per_atom": 4.0, "band_gap_eV": 4.82, "gap_is_direct": true, "least_direct_gap_eV": 4.82, "density_g_per_cm3": 3.82, "volume_Å3_per_atom": 16.22, "magnetic_order": "none", "formation_energy_with_spin_orbit_eV_per_atom": -2.85, "band_gap_with_spin_orbit_eV": 4.81, "least_direct_gap_with_spin_orbit_eV": 4.81, "dimensions_of_bonding": 3, "is_polar": false, "nearest_neighbours_Å": {"Sb–F": 1.96, "Sn–F": 1.98, "K–F": 2.63}, "neighbours": {"K1": "11 F at 2.63 to 3.21 Å", "K2": "8 F at 2.64 to 2.91 Å", "Sn": "6 F at 1.98 Å [SnF₆ octahedron]", "Sb": "5 F (4 at 1.96 to 2.09 and 1 at 2.66 Å) [1 more F at 2.97 Å]", "F1 and F3": "1 Sn at 1.98 Å and 3 K at 2.74 to 3.21 Å", "F2, F6 and F7": "1 Sb at 1.96 to 2.08 Å and 3 K at 2.64 to 2.93 Å", "F4": "2 Sb at 2.09 and 2.66 Å and 2 K at 2.63 and 2.99 Å", "F5": "1 Sn at 1.98 Å and 2 K at 2.78 and 2.88 Å"}, "shortest_distances_of_other_pairs_Å": {"K–Sb": 3.7, "K–Sn": 3.72, "K–K": 3.72, "Sb–Sb": 3.93}, "lowest_mixture_of_other_formulas": [{"formula": "KSbF4", "space_group": "Pmmn", "share_of_atoms": 0.571, "formation_energy_eV_per_atom": -2.741, "structure_is_from": "the Materials Project"}, {"formula": "K2SnF6", "space_group": "P-3m1", "share_of_atoms": 0.429, "formation_energy_eV_per_atom": -2.989, "structure_is_from": "the Materials Project"}], "energy_above_that_mixture_meV_per_atom": -8}, "measured": ["Measured at 298 K: a = 6.736 Å, b = 7.470 Å, c = 7.637 Å, α = 92.69°, β = 91.46° and γ = 115.32° (Gerasimenko et al., Acta Crystallographica E, 2008; COD 2218399). The relaxed volume is 1.7% smaller. In the measured cell, the relaxed fractional coordinates put every atom within 0.06 Å of its measured place.", "Measured: volume 16.50 Å³/atom (298 K, diffraction)."], "structure": {"cell": {"a": 6.728, "b": 7.431, "c": 7.586, "alpha": 92.57, "beta": 91.72, "gamma": 115.79}, "sites": [["K", "2i", 0.1481, 0.2665, 0.5855], ["K", "2i", 0.2844, 0.5519, 0.1434], ["Sn", "1a", 0, 0, 0], ["Sb", "2i", 0.3965, 0.8136, 0.6892], ["F", "2i", 0.061, 0.7697, 0.0546], ["F", "2i", 0.0803, 0.623, 0.6716], ["F", "2i", 0.1481, 0.1381, 0.2293], ["F", "2i", 0.2772, 0.9377, 0.4948], ["F", "2i", 0.2803, 0.1272, 0.8801], ["F", "2i", 0.4027, 0.5719, 0.8134], ["F", "2i", 0.4304, 0.662, 0.484]], "relaxed_in": "r²SCAN", "before_relaxation": {"source": "a measured one from the Crystallography Open Database", "space_group": "P-1", "cell": {"a": 6.736, "b": 7.47, "c": 7.637, "alpha": 92.69, "beta": 91.46, "gamma": 115.32}, "sites": [["K", "2i", 0.1484, 0.2632, 0.5854], ["K", "2i", 0.2865, 0.5549, 0.144], ["Sn", "1a", 0, 0, 0], ["Sb", "2i", 0.3888, 0.8089, 0.6877], ["F", "2i", 0.062, 0.7735, 0.0506], ["F", "2i", 0.0786, 0.6204, 0.6706], ["F", "2i", 0.1417, 0.1313, 0.227], ["F", "2i", 0.2734, 0.9329, 0.4979], ["F", "2i", 0.2791, 0.1279, 0.8849], ["F", "2i", 0.401, 0.573, 0.8114], ["F", "2i", 0.4301, 0.6637, 0.4858]]}}, "notes_on_the_results": {"notes": ["Through its 6 F, Sn shares no corner. Through its 5 F, Sb shares an edge with 1 Sb. That count leaves out K.", "The formation energy is relative to bcc K, grey Sn, rhombohedral Sb and F₂ molecules.", "The relaxed crystal is itself among the listed phases, one from the Materials Project, and the Materials Project or the COD lists a sample in its space group.", "No moments survive from a start with parallel spins.", "The band gap is direct, at the zone-boundary point k = (0.5, −0.5, 0). Here k is in the reciprocal axes of the conventional cell."]}, "run_times": {"relaxation_and_ground_state": ["r²SCAN single point, 2 runs (21 atoms): 11 s (36 k-points, spin-polarised) and 12 s (120 k-points) on 16 vCPUs (AMD EPYC).", "r²SCAN single point (21 atoms, 3×3×3 k-mesh): 19 s on 4 vCPUs (AMD EPYC).", "r²SCAN relaxation (21 atoms, 36 k-points, 7 steps): 13 s on 16 vCPUs (AMD EPYC).", "r²SCAN single point with band energies, 3 runs (21 atoms, 36 k-points): from 7 s (bands at 15 k-points) to 18 s (bands at 141 k-points) on 16 vCPUs (AMD EPYC), summing to 36 s.", "r²SCAN+SOC single point with band energies (21 atoms, 3×3×3 k-mesh, bands at 12 k-points): 22 s on 16 vCPUs (AMD EPYC).", "Together these used 26 vCPU-minutes."]}}